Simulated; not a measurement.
{"subject": "a clean grain boundary", "material": "W (bcc)", "boundary": "Σ5 (001) twist boundary", "method": "Plane-wave PAW DFT in our DFT code, at 0 K, without vibrations or spin–orbit coupling. The cell is a periodic bicrystal of 82 atoms, with two equivalent boundaries about 13 Å apart. r²SCAN relaxed its atoms (to 0.01 eV/Å, from a shaken start in place of the program's test for saddles) and its third vector, with the other two held at r²SCAN's bulk lattice. The boundary's energy is the bicrystal's excess over the perfect crystal, on the same k-points in the plane. The work of separation is the energy to part one boundary into two faces in the same repeat, so it has no plastic work and no larger reconstruction. The faces are as the cut leaves them, and may keep part of the boundary. r²SCAN relaxed the faces on a coarser mesh, and their energy is on the bicrystal's. The values in PBEsol and RPBE are single points on r²SCAN's structures, scaled evenly to each method's own bulk volume. The bicrystal's mesh has 72 k-points, a Gaussian smearing of 0.15 eV is extrapolated to none, and the smooth cutoff's middle is 450 eV in r²SCAN, 450 eV in PBEsol and 450 eV in RPBE. The search for lower electronic states was on for these energies.", "search": "Potentials only proposed the structures. 3,122 trials, many with annealing, varied the grains' slide and the boundary's number of atoms, in repeats of up to 2 coincidence cells. Most ran on the learned potential NEP89, and the learned potential PET-MAD ranked the best. The first two searches, which were independent, ended on the same energy. r²SCAN relaxed 5 candidates, and this is the lowest that ended soundly, or the simplest within 0.003 J/m² plus 0.7% of it. The cut is the weakest that the potential found among 73 flat and wavy ones, with the two weakest compared in r²SCAN.", "lab_check": "This sort missed its lab check, of clean boundaries in metals. The median of three of our higher-energy boundaries stood for a polycrystal. The energies were measured hot, and ours are at 0 K. Works of separation are unchecked.", "our_tests": "These are of samples from all our crystals. Of 62 boundaries searched again, about three times as long and from other seeds, 4 fell by 3 to 5% in energy and no other by over 1%. In 30, grains 1.7 times as thick changed the energy by 1.3% on average (at most 6.5%), and the excess volume by 0.03 Å (10% of its mean). Relaxing 13 again, with no symmetry and the program's own tolerances and test for saddles, left 12 within 0.5%, while one grain of the other transformed. On six, VASP's r²SCAN was within 3% of our DFT code's in the work of separation, and in the energy within 4%, or 0.003 J/m² for a twin of 0.02.", "geometry": {"disorientation_deg": 36.9, "lower_grain's_directions": {"x": "[310]", "y": "[-130]"}, "r²SCAN_lattice_constants_A": [3.169, 3.169, 3.169], "in_series": ["twist on (001), at 36.9° (the twist angle)"]}, "boundary_energy_J_m2": {"r²SCAN": 3.017, "PBEsol": 2.829, "RPBE": 2.64}, "work_of_separation_J_m2": {"r²SCAN": 5.6, "PBEsol": 5.84, "RPBE": 4.89}, "agreement": "The methods agree on the sign of the boundary's energy, and span 12% of r²SCAN's value. The methods agree on the sign of the work of separation, and span 17% of r²SCAN's value.", "r²SCAN_form": {"about": "A bond joins atoms within 3.83 Å. An atom is disturbed if its nearest shells, of twelve or more atoms, lie, as a root mean square, over a tenth of the shortest bond from their places in either grain. A hole's radius is the distance from its middle to the nearest nucleus. Counts are for one boundary.", "excess_volume_A3_per_A2": 0.27, "repeat_in_coincidence_cells": 1, "repeat's_area_A2": 50.2, "the_boundary's_plane_is": "no mirror or glide plane", "disturbed_atoms_per_nm2": 43.8, "net_bonds_missing_per_nm2": 10.0, "bonds_cut_in_separation_per_nm2": 59.7, "shortest_distances_A": {"bicrystal": {"W–W": 2.59}, "bulk": {"W–W": 2.74}}, "roomiest_hole's_radius_A": {"bicrystal": 2.18, "bulk": 1.77}}, "r²SCAN_sites": {"about": "The 12 most disturbed of the boundary's unlike sites, and then the bulk's.", "columns": ["element", "height_over_the_boundary_A", "in_each_repeat", "bonds", "shortest_bond_A", "mean_bond_A", "voronoi_volume_A3", "bader_charge_e"], "rows": [["W", -0.04, 2, 12, 2.63, 2.89, 16.5, -0.06], ["W", -1.06, 2, 15, 2.67, 3.06, 17.6, 0.12], ["W", 0.6, 2, 15, 2.7, 3.06, 17.7, 0.13], ["W", 0.89, 2, 12, 2.59, 2.85, 15.9, -0.1], ["W", -1.54, 2, 13, 2.59, 2.92, 16.5, 0.01], ["W", -1.54, 1, 13, 2.68, 2.92, 15.8, -0.13], ["W", 2.41, 2, 13, 2.63, 2.9, 16.1, -0.04], ["W", -3.1, 1, 13, 2.67, 2.89, 15.6, -0.08], ["W", 2.26, 2, 15, 2.62, 3.04, 17.3, 0.07], ["W", 2.42, 1, 13, 2.7, 2.89, 15.7, -0.08], ["W", 3.93, 1, 13, 2.68, 2.9, 16.0, -0.03], ["W", -2.95, 2, 14, 2.68, 2.97, 17.0, 0.02], ["W", "bulk", null, 14, 2.74, 2.93, 15.9, 0.0]]}, "r²SCAN_other_forms": [{"repeat_in_coincidence_cells": 2, "boundary_energy_J_m2": 3.06, "excess_volume_A3_per_A2": 0.28}, {"repeat_in_coincidence_cells": 2, "boundary_energy_J_m2": 3.263, "excess_volume_A3_per_A2": 0.29}], "r²SCAN_structure": {"about": "The relaxed bicrystal, in Cartesian Å. One boundary lies at z = 13.26, and the other at about -1.", "cell": [[5.011, -5.011, 0.0], [5.011, 5.011, 0.0], [-1.016, -0.998, 26.527]], "atoms": ["W 3.92 2.61 0.39", "W 5.11 -0.62 0.41", "W 2.42 -0.07 0.87", "W 6.60 2.07 0.87", "W 4.51 -4.01 0.87", "W 7.51 -0.05 2.29", "W 6.53 -2.96 2.29", "W 3.54 -2.00 2.37", "W 5.49 4.00 2.37", "W 4.51 1.00 2.44", "W 5.52 -1.00 3.89", "W 3.51 3.00 3.90", "W 4.51 -4.01 3.94", "W 6.53 2.00 3.95", "W 2.49 0.00 3.95", "W 7.52 -0.01 5.49", "W 3.51 -2.00 5.51", "W 6.51 -3.00 5.51", "W 5.51 4.01 5.51", "W 4.51 1.00 5.54", "W 5.51 -1.00 7.06", "W 4.51 -4.01 7.09", "W 6.51 2.00 7.09", "W 3.51 3.00 7.09", "W 2.50 0.01 7.10", "W 7.53 0.00 8.65", "W 3.49 -2.00 8.65", "W 0.50 -1.00 8.66", "W 6.52 -3.00 8.70", "W 4.50 1.00 8.71", "W 5.51 -1.00 10.16", "W 4.54 -4.00 10.23", "W 6.49 2.00 10.23", "W 3.50 2.96 10.31", "W 2.52 0.05 10.31", "W 0.50 -1.00 11.72", "W 3.42 -2.07 11.73", "W 7.60 0.07 11.73", "W 4.91 0.62 12.19", "W 6.10 -2.61 12.20", "W 3.57 2.73 13.22", "W 2.43 0.28 13.22", "W 4.71 -4.55 13.85", "W 6.30 2.55 13.86", "W 6.86 -0.46 14.15", "W 4.15 -1.54 14.15", "W 4.90 0.61 15.52", "W 6.11 -2.61 15.53", "W 1.97 -0.55 15.67", "W 4.03 3.56 15.67", "W 3.00 -3.51 15.68", "W 6.98 -0.50 17.19", "W 5.01 -4.50 17.19", "W 6.01 2.50 17.19", "W 3.00 1.51 17.20", "W 4.03 -1.50 17.19", "W 5.00 0.50 18.76", "W 6.01 -2.51 18.76", "W 4.00 3.51 18.78", "W 3.00 -3.50 18.78", "W 2.00 -0.50 18.78", "W 1.00 -2.50 20.34", "W 7.00 -0.49 20.34", "W 5.01 -4.51 20.34", "W 3.00 1.51 20.36", "W 4.01 -1.50 20.36", "W 6.00 -2.50 21.93", "W 4.97 0.50 21.93", "W 3.00 -3.49 21.93", "W 4.00 3.50 21.94", "W 2.03 -0.49 21.94", "W 1.00 -2.50 23.44", "W 4.97 -4.56 23.45", "W 7.04 -0.45 23.45", "W 2.90 1.61 23.60", "W 4.10 -1.61 23.60", "W 4.86 0.54 24.97", "W 2.14 -0.53 24.98", "W 2.71 -3.55 25.26", "W 4.30 3.55 25.27", "W 6.57 -1.28 25.91", "W 5.44 -3.73 25.91"]}, "run_times": ["search for the boundary's low forms, on the learned potential NEP89 (in LAMMPS) and the learned potential PET-MAD, 2 runs: 457 to 1,232 s each on 16 vCPUs (AMD EPYC).", "r²SCAN relaxation of the bulk, in our DFT code (1 atoms): 18 s on 16 vCPUs (AMD EPYC).", "r²SCAN relaxation of one form of the boundary, with single points of it and of the perfect crystal, in our DFT code, 3 runs (82 to 87 atoms): 254 to 421 s each on 16 vCPUs (AMD EPYC).", "r²SCAN relaxation of one form of the boundary, with single points of it and of the perfect crystal, in our DFT code, 2 runs (166 to 184 atoms): 298 to 439 s each on 32 vCPUs (AMD EPYC).", "search for the boundary's lowest vacancy and self-interstitial, on the search's potentials (164 atoms): 94 s on 16 vCPUs (AMD EPYC).", "r²SCAN relaxation of the boundary's supercell, in our DFT code, 2 runs (164 atoms): 121 to 138 s each on 16 vCPUs (AMD EPYC).", "search for the weakest cut, on the learned potential PET-MAD (82 atoms): 57 s on 16 vCPUs (AMD EPYC).", "r²SCAN relaxation and single point of the cleaved cell, in our DFT code, 2 runs (82 atoms): 930 to 1,448 s each on 16 vCPUs (AMD EPYC).", "r²SCAN single points of the bicrystal and the perfect crystal, in our DFT code (82 atoms): 1,235 s on 16 vCPUs (AMD EPYC).", "PBEsol relaxation of the bulk, in our DFT code (1 atoms): 13 s on 16 vCPUs (AMD EPYC).", "PBEsol single points of the bicrystal and the perfect crystal, in our DFT code (82 atoms): 707 s on 16 vCPUs (AMD EPYC).", "PBEsol single point of the cleaved cell, in our DFT code (82 atoms): 495 s on 16 vCPUs (AMD EPYC).", "RPBE relaxation of the bulk, in our DFT code (1 atoms): 14 s on 16 vCPUs (AMD EPYC).", "RPBE single points of the bicrystal and the perfect crystal, in our DFT code (82 atoms): 1,644 s on 16 vCPUs (AMD EPYC).", "RPBE single point of the cleaved cell, in our DFT code (82 atoms): 517 s on 16 vCPUs (AMD EPYC).", "r²SCAN single points of the bicrystal and the perfect crystal, in our DFT code, 2 runs (166 to 184 atoms): 2,698 to 2,740 s each on 32 vCPUs (AMD EPYC)."]}